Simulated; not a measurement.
{"formula": "BaCo2As2", "space_group": "I4/mmm", "property": "magnetic ground state among collinear orders", "method": {"name": "r²SCAN", "program": "dft", "known_error": "On metals of V to Ni other than oxides and halides in our tests, it told rightly whether a magnet has a net moment or is an antiferromagnet in 82 of 96, made strong magnets' net moments 14% too large on average, and gave moments to 13 of 22 that have no magnetic order."}, "notes": ["The moments are spins alone, and a site's is that within a sphere whose radius is about 0.4 of its atom's shortest bond.", "r²SCAN can give a metal moments that are too large, or that the real one lacks, and can choose the wrong order."], "caution": "Some of these results are doubtful; see the notes after them.", "structure": {"cell": {"a": 3.954, "c": 12.639}, "sites": [["Ba", "2a", 0, 0, 0], ["Co", "4d", 0, 0.5, 0.25], ["As", "4e", 0, 0, 0.3467]], "relaxed_in": "r²SCAN", "starting_structure": "a calculated one from the Materials Project"}, "values": {"magnetic_order": "antiferromagnetic", "kind_of_order_is_decided_in_this_method": true, "net_moment_μB_per_formula_unit": 0.0, "site_moments_μB": {"Co": [1.12, -1.12]}, "list_of_orders": [{"order": "parallel spins (0.7 μB on Co)", "energy_meV_per_magnetic_atom": 0}, {"order": "spins opposed in none of the Co–Co pairs at 2.81 Å and all at 6.21 Å (0.6 μB on Co)", "energy_meV_per_magnetic_atom": 2.2}, {"order": "the ground state's order (spins opposed in half of the Co–Co pairs at 2.81 Å and all at 6.21 Å)", "energy_meV_per_magnetic_atom": 6.4}, {"order": "spins opposed in half of the Co–Co pairs at 2.81 Å and half at 6.21 Å", "energy_meV_per_magnetic_atom": 6.6}, {"order": "spins opposed in all of the Co–Co pairs at 2.81 Å and all at 6.21 Å (0.7 μB on Co)", "energy_meV_per_magnetic_atom": 82}]}, "measured": ["Measurements find no magnetic order, down to 1.8 K, from the magnetic susceptibility, on single crystals (Anand et al., arXiv:1406.7249, 2014)."], "ground_state": {"method": "r²SCAN", "program": "dft", "energy_above_hull_meV_per_atom": 0}, "notes_on_the_results": {"notes": ["By their coarse meshes of k-points, the list's energies can be several meV off.", "Spins are opposed in half of the Co–Co pairs at 2.80 Å and in all at 3.95 Å.", "This is the lowest state found from 11 collinear starts. The list's distances and energies, per Co, are from rougher runs with fewer k-points, on the structure relaxed from parallel spins. With the two compared states relaxed and with the full k-points, this state lies 8.2 meV per Co below parallel spins. The list leaves out further states, from +6.7 up.", "In its magnetic order, a distortion strains the crystal by up to 1.5%, which is averaged out in the structure that is given."]}}